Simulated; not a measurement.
{"formula": "MnGa2Cl8", "space_group": "C2/m", "property": "effective masses", "method": {"name": "r²SCAN+U+rVV10 without spin–orbit coupling or phonons, as the bare bands' conductivity masses, averaged over each edge's carriers at 300 K", "program": "The DFT code and BoltzTraP2 26.3.1"}, "notes": ["A carrier's mass is the harmonic mean over directions.", "The distance to the next band is the least at one k-point, among the states within 0.1 eV of the edge.", "The moments are held in their order, which a real crystal may have lost at 300 K. Another order, even of nearly the same energy, can halve or double a heavy mass.", "Values are capped at 50 mₑ. A heavier mass is only rough, and the interpolation's noise can make it far too light.", "These masses can depend strongly on the U, and with the same U two codes differed by a quarter in one of our tests. Real carriers in such a crystal may hop as small polarons, which are left out.", "The remaining notes are on the crystal's structure and ground state.", "In our tests on five chlorides and bromides, the gap in r²SCAN with a U was up to 1.5 eV too narrow.", "r²SCAN+U+rVV10 can choose the wrong magnetic order, or give one to a crystal that really has none."], "caution": "Some of these results are doubtful; see the notes after them.", "structure": {"cell": {"a": 12.615, "b": 7.573, "c": 5.987, "beta": 94.26}, "sites": [["Mn", "2a", 0, 0, 0], ["Ga", "4i", 0.1815, 0, 0.6282], ["Cl", "4i", 0.1723, 0, 0.2595], ["Cl", "4i", 0.3451, 0, 0.7434], ["Cl", "8j", 0.0892, 0.2225, 0.7574]], "relaxed_in": "r²SCAN+U+rVV10 (U = 1.7 eV on Mn)", "starting_structure": "a calculated one, made by putting other elements into a structure from the Materials Project or the Crystallography Open Database and relaxing it with the learned potential PET-OMat"}, "values": {"electron_mass_mₑ": 0.68, "electron_masses_by_direction_mₑ": {"at 8° from the normal to the bc plane": 0.53, "at 8° from c": 0.77, "along b": 0.82}, "electron_density_of_states_mass_mₑ": 0.66, "effective_density_of_conduction_states_at_300_K_per_cm3": 1.3e+19, "distance_to_the_next_conduction_band_of_its_spin_eV": 0.35, "hole_mass_mₑ": 17, "hole_masses_by_direction_mₑ": {"at 17° from [10−1]": 7.4, "along b": 22, "at 22° from [101]": "over 50"}, "hole_density_of_states_mass_mₑ": 11, "effective_density_of_valence_states_at_300_K_per_cm3": 8.7e+20, "distance_to_the_next_valence_band_of_its_spin_eV": 0.13}, "ground_state": {"method": "r²SCAN+U+rVV10", "program": "dft", "energy_above_hull_meV_per_atom": 8, "magnetic_order": "antiferromagnetic"}, "notes_on_the_results": {"notes": ["Holes: 7.41 mₑ at 17° from [10−1], 22.5 along b and 1400 at 22° from [101], with a harmonic mean of 16.7. Their density-of-states mass, with all bands and valleys, is 10.6 mₑ. At the edge's own wavevector, the next band of its spin lies 0.21 eV lower. Among the states within 0.1 eV of the edge, that vertical distance falls to about 0.13 eV.", "The magnetic cell is twice as large as the crystal's primitive cell. That folds the bands, so the next band can be the same one, brought from another wavevector.", "The remaining notes are on the crystal's structure and ground state.", "The crystal lies 8 meV per atom above another structure of this formula, one from Alexandria in space group C2/c."], "on_the_method": {"known_error": "We have no test on magnets or on bands as narrow as its holes', whose masses depend strongly on the functional and the U, and whose real carriers often hop as small polarons."}}, "run_times": {"this_property": ["r²SCAN+U+rVV10 single point with band energies, 5 runs (22 atoms, 75 k-points, spin-polarised): from 30 s (bands at 32 k-points) to 2.7 min (bands at 175 k-points) on 16 vCPUs (Intel Xeon), summing to 9.4 min.", "BoltzTraP2, band interpolation and Boltzmann transport (22 atoms, 10 bands, 306 irreducible k-points): 7 s on 4 vCPUs (Intel Xeon).", "Together these used 2.5 vCPU-hours."]}}